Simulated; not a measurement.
{"formula": "Bi2Sb2S3", "space_group": "R-3m", "property": "Seebeck coefficient against doping and temperature", "of": {"carriers": "electrons"}, "method": {"name": "Boltzmann equation at a constant relaxation time, on r²SCAN's bands with spin–orbit coupling and without rVV10", "program": "The DFT code and BoltzTraP2 26.3.1", "known_error": "In our tests on 18 doped crystals with gaps under 1 eV in r²SCAN, it missed 76 measured coefficients by 24 μV/K in the median, and nine in ten by under 100. Our checks add no k-points between the lines that a note describes, so a value can occasionally be off by several times what they show, above all where many bands cross near an edge, as in a supercell."}, "notes": ["The undoped values hang on the gap, and the coefficient above all on the assumption that electrons and holes have the same relaxation time.", "Each mass is that of one parabolic band with as many electrons and the same conductivity or Seebeck coefficient. Those are of the electrons alone, and count the undoped crystal's own among them.", "The values without an axis are for grains of all orientations side by side.", "While one sign of carrier conducts, the coefficient depends on how the relaxation time changes with energy, and not on its length. The second set of values has scattering in proportion to the density of states, which in doped crystals missed measurements by more, nearly always falling short, and sometimes had the wrong sign.", "Doping only moves the Fermi level in the static crystal's bands, which is crude at 10²¹ per cm³. Phonon drag and polarons are left out, and whether the crystal can be so doped or so heated isn't calculated.", "The remaining notes are on the crystal's structure and ground state.", "The ground state's two gaps alone don't show whether spin–orbit coupling has inverted the bands."], "caution": "Some of these results are doubtful; see the notes after them.", "values": {"net_doping_per_cm3": [1e+18, 1e+19, 1e+20, 1e+21], "seebeck_coefficient_microvolt_per_K": {"300 K": [-262, -210, -103, -46], "600 K": [-35, -130, -191, -77], "900 K": [-39, -59, -169, -99]}, "seebeck_coefficient_with_scattering_by_density_of_states_microvolt_per_K": {"300 K": [-231, -123, -3, -30], "600 K": [-54, -92, -63, -23], "900 K": [-31, -38, -69, -29]}, "seebeck_coefficient_by_axis_microvolt_per_K": {"a": {"300 K": [-265, -211, -104, -45], "600 K": [-34, -129, -191, -76], "900 K": [-34, -54, -167, -100]}, "c": {"300 K": [-254, -207, -102, -49], "600 K": [-39, -132, -192, -78], "900 K": [-58, -76, -175, -96]}}, "conductivity_over_relaxation_time_1e18_per_ohm_m_s": {"300 K": [0.26, 1.8, 12, 59], "600 K": [2.2, 2.4, 9.1, 53], "900 K": [6.4, 6.5, 9.3, 47]}, "conductivity_over_relaxation_time_by_axis_1e18_per_ohm_m_s": {"a": {"300 K": [0.3, 2.0, 13, 67], "600 K": [2.5, 2.8, 10, 61], "900 K": [7.4, 7.5, 11, 54]}, "c": {"300 K": [0.19, 1.3, 8.1, 42], "600 K": [1.5, 1.7, 6.4, 38], "900 K": [4.4, 4.5, 6.5, 34]}}, "undoped_seebeck_coefficient_microvolt_per_K": {"300 K": -13, "600 K": -23, "900 K": -37}, "undoped_seebeck_coefficient_with_scattering_by_density_of_states_microvolt_per_K": {"300 K": -106, "600 K": -48, "900 K": -30}, "undoped_seebeck_coefficient_by_axis_microvolt_per_K": {"a": {"300 K": -18, "600 K": -21, "900 K": -32}, "c": {"300 K": 1, "600 K": -28, "900 K": -56}}, "undoped_conductivity_over_relaxation_time_1e18_per_ohm_m_s": {"300 K": 0.17, "600 K": 2.2, "900 K": 6.4}, "undoped_conductivity_over_relaxation_time_by_axis_1e18_per_ohm_m_s": {"a": {"300 K": 0.2, "600 K": 2.5, "900 K": 7.4}, "c": {"300 K": 0.13, "600 K": 1.5, "900 K": 4.4}}, "undoped_carriers_of_each_sign_per_cm3": {"300 K": 4.8e+17, "600 K": 1.1e+19, "900 K": 4.8e+19}, "fermi_level_above_the_conduction_band_bottom_eV": {"300 K": [-0.05, 0.02, 0.11, 0.27], "600 K": [-0.06, -0.04, 0.07, 0.26], "900 K": [-0.06, -0.06, 0.01, 0.24]}, "conductivity_mass_in_electron_masses": {"300 K": [0.14, 0.16, 0.24, 0.48], "600 K": [0.26, 0.26, 0.32, 0.53], "900 K": [0.39, 0.39, 0.41, 0.6]}, "seebeck_mass_in_electron_masses": {"300 K": [0.46, 0.49, 0.81, 1.6], "600 K": [0.83, 0.85, 1.0, 1.3], "900 K": [1.1, 1.1, 1.1, 1.2]}, "highest_power_factor_over_relaxation_time_1e10_W_per_m_K2_s": {"300 K": 19, "600 K": 44, "900 K": 57}, "doping_at_that_power_factor_per_cm3": {"300 K": 5e+20, "600 K": 4e+20, "900 K": 5e+20}, "seebeck_coefficient_at_that_power_factor_microvolt_per_K": {"300 K": -75, "600 K": -127, "900 K": -144}, "with_a_coefficient_of_at_least_100_microvolt_per_K": {"highest_power_factor_over_relaxation_time_1e10_W_per_m_K2_s": {"300 K": 13}, "doping_at_that_power_factor_per_cm3": {"300 K": 1e+20}, "seebeck_coefficient_at_that_power_factor_microvolt_per_K": {"300 K": -100}}, "gap_of_these_bands_eV": 0.15}, "structure": {"cell": {"a": 4.106, "c": 39.88}, "sites": [["Bi", "6c", 0, 0, 0.2882], ["Sb", "6c", 0, 0, 0.1467], ["S", "3a", 0, 0, 0], ["S", "6c", 0, 0, 0.4135]], "relaxed_in": "r²SCAN+rVV10", "starting_structure": "a calculated one, made by putting other elements into a structure from the Materials Project or the Crystallography Open Database and relaxing it with the learned potential PET-OMat"}, "ground_state": {"method": "r²SCAN+rVV10", "program": "dft", "energy_above_hull_meV_per_atom": 36, "magnetic_order": "none"}, "notes_on_the_results": {"notes": ["The undoped crystal's own electrons and holes change the coefficient by 10 μV/K or more up to 10¹⁸ per cm³ at 300 K, up to 10¹⁹ at 600 K and up to 10²⁰ at 900 K, and the second set's often at heavier doping and lower temperature too. Those values hang on the gap, and on giving electrons and holes the same relaxation time. r²SCAN usually makes a gap too narrow. HSE06 gives these bands a gap of 0.20 eV.", "The bands have a gap of 0.15 eV, against an overlap of 0.09 eV without spin–orbit coupling.", "The sums count the calculated bands' states within 1.2 eV of the band edges, with BoltzTraP2's limit on the Fermi function's argument (fd._FD_XMAX) set to 60. For the second set, our script finds the mean squared velocity at each energy in bins of 0.005 meV, on up to eight randomly shifted k-meshes.", "BoltzTraP2 interpolated the bands from 3,543 k-points that symmetry leaves distinct, and misses further points near the edges by about 1 meV. The crystal's lattice planes lie up to 13.3 Å apart, so each k-point near a band edge was put on a line of 16 across the zone, at right angles to those planes. As a check, the sums were repeated with lines of half as many, and with a Fourier series that is smoother from one line to the next, and on a coarser mesh of the interpolated bands, each time with other random shifts. That changes the given tables of Seebeck coefficients and conductivities by 1% or less, with a coefficient's size taken as at least 86 μV/K and at most 500.", "If the real crystal has a gap, even HSE06 may leave it too narrow or closed, since the structure was relaxed without one, which can move the bonds that set it.", "The highest power factor is sought among the dopings of 10¹⁷ to 10²¹ per cm³ that give the coefficient the carriers' own sign, and leave the Fermi level within 0.5 eV of the gap. At 300 K its coefficient is under 100 μV/K in size, so the carriers' own conduction of heat would leave a poor thermoelectric.", "The remaining notes are on the crystal's structure and ground state.", "The crystal's relaxation moved far from the starting structure.", "The ground state's bands, in r²SCAN+rVV10, touch or overlap only slightly, and that functional can close a real gap."]}, "run_times": {"this_property": ["r²SCAN single point, 2 runs (7 atoms): 3 s (64 k-points) and 8 s (256 k-points) on 4 vCPUs.", "r²SCAN single point with band energies, 5 runs (7 atoms, 128 k-points): from 8 s (bands at 20 k-points) to 16 s (bands at 90 k-points) on 4 vCPUs (AMD EPYC), summing to 57 s.", "r²SCAN single point with band energies (7 atoms, 128 k-points, bands at 443 k-points): 14 s on 16 vCPUs (AMD EPYC).", "r²SCAN+SOC single point with band energies, 4 runs (7 atoms, 98 k-points): from 9 s (bands at 30 k-points) to 30 s (bands at 263 k-points) on 16 vCPUs (AMD EPYC), summing to 75 s.", "r²SCAN+SOC single point with band energies, 13 runs (7 atoms, 98 k-points): from 1.7 min (bands at 234 k-points) to 5.1 min (bands at 233 k-points) on 4 vCPUs (Intel Xeon), summing to 46 min.", "BoltzTraP2, band interpolation and Boltzmann transport, 4 runs (7 atoms, 6 bands): from 73 s (1,783 irreducible k-points) to 3.0 min (3,543 irreducible k-points) on 4 vCPUs (AMD EPYC), summing to 8.0 min.", "Together these used 4.1 vCPU-hours."]}}